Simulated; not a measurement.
{"formula": "Ca2TeSe", "space_group": "P4/mmm", "property": "refractive index and optical absorption", "method": {"name": "r²SCAN+rVV10 by independent particles, moved to HSE06's gap, without excitons, local fields, phonons or spin–orbit coupling", "program": "dft", "known_error": "In our tests on 54 crystals with direct gaps over 1.2 eV, it missed the refractive index measured below the gap by 3% on average, while Abbe numbers were about a quarter too high, and absorption near the edge was often only half the measured."}, "notes": ["If p, d or f levels of Te form a band edge, spin–orbit coupling mixes them, which can brighten a weak or forbidden transition, though not one that parity forbids, and can shrink the spread between polarisations.", "The onsets share the error of HSE06's gap. In our tests on 150 semiconductors to which it gave 1 to 4 eV, HSE06 missed the measured gap by 0.3 eV on average, and was up to about 1 eV too narrow in ionic ones.", "The remaining notes are on the crystal's structure and ground state.", "The gap in r²SCAN+rVV10 is typically 20 to 30% too narrow, by our tests.", "With spin–orbit coupling a gap in r²SCAN+rVV10 is usually too narrow, so it needn't be nearer the real one than the gap without."], "caution": "Some of these results are doubtful; see the notes after them.", "structure": {"cell": {"a": 4.345, "c": 6.145}, "sites": [["Ca", "1a", 0, 0, 0], ["Ca", "1d", 0.5, 0.5, 0.5], ["Te", "1b", 0, 0, 0.5], ["Se", "1c", 0.5, 0.5, 0]], "relaxed_in": "r²SCAN+rVV10", "starting_structure": "a calculated one from the Alexandria database"}, "values": {"refractive_index_at_long_wavelengths": 2.35, "electronic_permittivity": 5.51, "refractive_index_at_589_nm": 2.49, "refractive_index_at_589_nm_by_polarisation": {"across c": 2.5, "along c": 2.48}, "birefringence_at_long_wavelengths": 0.008, "birefringence_at_589_nm": 0.016, "abbe_number": null, "onset_of_direct_absorption_at_1_per_μm_eV": 3.33, "onset_above_band_gap_eV": 0.8, "onset_of_direct_absorption_at_10_per_μm_eV": 3.67, "direct_absorption_at_589_nm_per_μm": 0, "efficiency_of_an_ideal_solar_cell_0.5_μm_thick_by_direct_absorption_percent": 5.0}, "ground_state": {"method": "r²SCAN+rVV10", "program": "dft", "energy_above_hull_meV_per_atom": 49, "magnetic_order": "none"}, "notes_on_the_results": {"notes": ["Every transition is moved up by 0.45 eV, which makes the least direct gap 2.53 eV, as in HSE06. That is also its band gap.", "The transition across r²SCAN+rVV10's least direct gap, at Γ, is weak: its Kane energy 2|p|²/m is 0.55 eV, as a mean over polarisations (0.82 across c and 0.00 along c). That is summed over the 2 transitions within about 0.03 eV of the lowest. The first transition at that point whose mean Kane energy is 1 eV or more lies 1.07 eV higher.", "Direct absorption that is under 1 per μm, but can still matter in a thick piece, begins at the least direct gap of 2.53 eV.", "Some polarisation reaches 1 per μm at 3.03 eV, and at 3.62 eV all of them do, a spread of 0.59 eV. By axis, it is first reached at 3.03 eV across c and 3.62 eV along c.", "Up to 10 eV, the mean ε₂, smoothed by 0.1 eV, has a peak of 8.6 at 5.8 eV.", "The mean index rises by 0.1355 from 656 to 486 nm, for an Abbe number of 11.0, which doesn't count, since the crystal absorbs at or near those wavelengths.", "Sunlight (AM1.5G) offers 5.9 mA/cm² above the band gap of 2.53 eV, of which a film 500 nm thick on a mirror, with no reflection at its front, absorbs 2.5. With only the radiative loss of a perfect absorber with that gap, a film's efficiency would be 5.0%.", "Spin–orbit coupling, which is left out, narrows the least direct gap by 0.25 eV, and may move the onsets by as much.", "The remaining notes are on the crystal's structure and ground state.", "Another structure of this formula, one from Alexandria in space group R-3m, lies 28 meV per atom below the crystal."]}, "run_times": {"this_property": ["HSE06 single point with band energies (4 atoms, 72 k-points, bands at 1 k-point): 6 s on 16 vCPUs (AMD EPYC).", "r²SCAN+rVV10 single point with independent-particle optics (4 atoms, 150 k-points, 75-point k-mesh for the optics, 58 bands, k·p interpolation between the k-points): 23 s on 4 vCPUs (AMD EPYC).", "r²SCAN+rVV10 single point with independent-particle optics (4 atoms, 150 k-points, 1 k-point for the optics, 19 empty bands): 9 s on 4 vCPUs (AMD EPYC).", "Together these used 3.7 vCPU-minutes."]}}